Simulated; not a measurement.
{"formula": "AlN", "space_group": "F-43m", "property": "point defect", "of": {"defect": "Al vacancy"}, "method": {"name": "r²SCAN supercell at one k-point, searched from several starting structures in PBEsol, corrected for its size, and set against HSE06's band edges", "program": "VASP 6.6.1, with our DFT code for the band edges and the permittivity, and pydefect 0.10.1 for the correction", "known_error": "This sort of defect wasn't checked systematically, but donors' levels deeper than 0.1 eV were 0.4 eV from measured ones on average, and anion vacancies' 0.6 eV; formation energies were 0.5 eV off for Schottky and Frenkel pairs, nearly all in halides, and a like calculation of neutral oxygen vacancies was 0.8 eV off."}, "notes": ["At a charge of −1 or above, the vacancy's holes can bond the anions around it in many ways. So further starting structures brought those anions together, or moved one towards the empty site. The most promising new structures, if any, were also relaxed in r²SCAN, and count where it finds them clearly lower. A still lower one isn't ruled out.", "The remaining notes are on the crystal's structure and ground state.", "The gap in r²SCAN is typically 20 to 30% too narrow, by our tests."], "caution": "Some of these results are doubtful; see the notes after them.", "structure": {"cell": {"a": 4.37}, "sites": [["Al", "4a", 0, 0, 0], ["N", "4c", 0.25, 0.25, 0.25]], "relaxed_in": "r²SCAN", "starting_structure": "a calculated one from the Materials Cloud three-dimensional crystals database, as copied in the data set Massive Atomic Diversity"}, "values": {"stable_charges": null, "transition_levels": null, "formation_energy_with_fermi_level_at_valence_band_top_eV": null, "formation_energy_with_fermi_level_in_mid_gap_eV": null}, "ground_state": {"method": "r²SCAN", "program": "our DFT code", "energy_above_hull_meV_per_atom": 24, "magnetic_order": "none"}, "notes_on_the_results": {"notes": ["Charges from +3 to −3 were calculated, in a supercell of 72 atoms whose images lie 9.8 Å apart. There, at one mean-value k-point, away from Γ, VASP relaxed 32 defect structures with PBEsol, and then, with r²SCAN, the best at each charge that the defect held. A relaxation stops, often at its first step in the second functional, once it is predicted to gain under 4 meV more in the first or 8 meV in the second, and that gain is counted. One that runs out of steps may have up to 50 meV left. The size correction (after Kumagai and Oba) uses a static permittivity of 8.0.", "The band edges are HSE06's, by our DFT code, 4.6 eV apart. Aligned by the mean electrostatic potential, HSE06's valence-band top lies 0.68 eV below r²SCAN's, and its conduction-band bottom 0.06 eV below r²SCAN's, whose gap is 3.93 eV with the supercell's settings. Unless it is said below, a deep level stays put while those edges move, so its depth changes by that edge's shift.", "The defect's levels aren't settled, since at a charge of −1 a run didn't finish or didn't settle.", "The study goes on without counting those runs of the defect, so none of the numbers below is settled. That leaves no calculated state at a charge of −1, though one there may be stable. It may lie far lower, so any formation energy below may be far too high, and any charge beyond those that were calculated is a guess. As the Fermi level rises through the gap, the defect's charge goes from +3 to +2, then −2, then −3. (+3/+2) lies 1.49 eV above the valence-band top and 3.07 eV below the conduction-band bottom. (+2/−2) isn't settled: at a charge of +1, a further electron may well be held like the one before it, but this method can't show by how much. The charge of +2 may not be stable at all, since the state at a charge of −1 may lie lower. (−2/−3) lies 3.79 eV above the valence-band top and 0.76 eV below the conduction-band bottom: its hole traps itself on a single N (one with 3 Al neighbours). That comes from the closed shell's own orbital, counted from the band edge, which avoids the self-interaction that spreads such a carrier. This level moves with that edge, so HSE06's shift is no part of its depth.", "At a charge of −3, its 4 nearest N (at first 1.89 Å away) move about 0.2 Å outwards. At a charge of +2, with one unpaired electron and 59% of the atoms' spin on three N and three Al, one N atom nearby moves 2.1 Å, into the empty site, and then has 3 N at 1.56 Å. At a charge of +3, one N atom nearby moves 2.0 Å, into the empty site, and then has 3 N at 1.57 Å. At a charge of −2 the defect has the trapped hole. 73% of its orbital is on one N. The N's 3 bonds to Al, of 1.79 Å, lengthen by 0.06 Å.", "Formation energy, not settled: 8.06 eV with the Fermi level in mid-gap (4.58 eV at the valence-band top and 2.74 eV at the conduction-band bottom), under the conditions of growth that favour the defect most, with a chemical potential, counted from the element at 0 K, of −2.18 eV for Al, in equilibrium with N₂ gas at 1000 K and 1 bar. Under the conditions that favour it least, it costs 2.18 eV more.", "At a charge of +3 the defect can capture an electron from the conduction-band bottom, which frees 3.07 eV. Its luminescence isn't settled, since its levels aren't, so these numbers are only for information. The atoms then move, by 2.2 amu^½ Å in mass-weighted distance, and give 1.03 eV to phonons, so the emission peaks at 2.04 eV. Of that relaxation, 0.16 eV is the correction for the cell's size, mostly for the ions' polarisation beyond it. The motion and its forces are only those within the cell. By the forces that set off that motion, the phonons' mean energy is 58 meV, and so the Huang–Rhys factor is 18. That makes the band 0.57 eV wide at half its height in the cold, and 0.64 eV at 300 K. The two states' parabolas cross 1.0 eV up, which is the classical barrier to capture without light. Any error in HSE06's gap passes into these energies.", "These further numbers aren't settled. States at a charge of +1 and 0 aren't counted, since this method can't put a further, loosely held hole on the same footing as the trapped first one. If they are counted, then by r²SCAN's own states, at +3, +2, +1, 0, −2 and −3, without the trapped one, (+2/+1) lies 0.07 eV inside the valence band, (+3/+1) lies 0.71 eV above the valence-band top, (+1/0) lies 1.21 eV above the valence-band top and (0/−2) lies 1.74 eV below the conduction-band bottom. The formation energy in mid-gap is then 7.21 eV, under the conditions of growth that favour the defect most.", "At a charge of +2 and +3 it has in effect become N on Al's site beside a vacancy of N. No barrier to that change was calculated, so a plain vacancy may persist, with other levels. Only the nearest neighbours are listed, so longer bonds may be left out.", "The remaining notes are on the crystal's structure and ground state.", "The crystal lies 24 meV per atom above another structure of this formula, a measured one (COD 9008860) in space group P6_3mc."]}, "run_times": {"this_property": ["Our DFT code, r²SCAN single point (2 atoms, 432 k-points): 3 s on 4 vCPUs (Intel Xeon).", "Our DFT code, HSE06 single point with band energies (2 atoms, 6×6×6 k-mesh, bands at 1 k-point): 2 s on 16 vCPUs (Intel Xeon).", "Our DFT code, r²SCAN single point with band energies (2 atoms, 10×10×10 k-mesh, bands at 4 k-points): 6 s on 4 vCPUs (Intel Xeon).", "Our DFT code, r²SCAN DFPT Γ-point phonons, permittivity and Born charges with their ground state (2 atoms, 432 k-points, further k-points of its own for the field's response): 6 s on 4 vCPUs (Intel Xeon).", "pydefect, finite-size charge corrections, 42 runs: 1 to 4 s each on 4 vCPUs, summing to 1.8 min.", "Its runs, timed or not, include those on the perfect crystal, and any on an element, but not those behind its hull of competing phases."]}}